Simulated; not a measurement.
{"formula": "KTlZrTe3", "space_group": "P2_1/m", "property": "electric field gradients and quadrupole couplings", "method": {"name": "r²SCAN+rVV10", "program": "dft", "known_error": "In our tests on 74 crystals, 83 quadrupole couplings of various elements lay typically 10% from the measured ones, and within 25% four times in five, though small ones can be far off."}, "notes": ["The gradients are for atoms at rest. Vzz is the tensor's principal value of largest size. A coupling is the size of eQVzz/h, for the isotope's tabulated quadrupole moment Q (Stone, IAEA, INDC(NDS)-0833, 2021). A site's number counts its element's sites in the structure's order.", "Spin–orbit coupling is left out, which can move the gradients at and beside Tl and Te. In our tests it moved some heavy elements' by next to nothing, and Bi's in Bi₂Se₃ by over half.", "We haven't compared a gradient at Tl with measurement, so the known error doesn't cover it."], "caution": "Some of these results are doubtful; see the notes after them.", "structure": {"cell": {"a": 8.459, "b": 4.23, "c": 11.377, "beta": 95.36}, "sites": [["K", "2e", 0.2479, 0.25, 0.482], ["Tl", "2e", 0.936, 0.25, 0.8554], ["Zr", "2e", 0.5946, 0.25, 0.1706], ["Te", "2e", 0.3069, 0.25, 0.9871], ["Te", "2e", 0.5631, 0.25, 0.7051], ["Te", "2e", 0.8872, 0.25, 0.3063]], "relaxed_in": "r²SCAN+rVV10", "starting_structure": "a calculated one from the Open Quantum Materials Database"}, "values": {"sites": {"K": {"Vzz_1e21_V_per_m2": 0.91, "asymmetry": 0.53, "Vzz_axis": "along b", "isotope": "39K", "quadrupole_coupling_size_MHz": 1.33, "highest_NQR_line_MHz": 0.696}, "Tl": {"Vzz_1e21_V_per_m2": -6.15, "asymmetry": 0.33}, "Zr": {"Vzz_1e21_V_per_m2": -2.4, "asymmetry": 0.02, "isotope": "91Zr", "quadrupole_coupling_size_MHz": 10.2, "highest_NQR_line_MHz": 3.07}, "Te1": {"Vzz_1e21_V_per_m2": 3.64, "asymmetry": 0.93}, "Te2": {"Vzz_1e21_V_per_m2": 3.98, "asymmetry": 0.19}, "Te3": {"Vzz_1e21_V_per_m2": 7.69, "asymmetry": 0.83}}}, "ground_state": {"method": "r²SCAN+rVV10", "program": "dft", "energy_above_hull_meV_per_atom": 0, "magnetic_order": "none"}, "notes_on_the_results": {"notes": ["Where the asymmetry is near 1, Vzz's sign and axis say little.", "The remaining notes are on the crystal's structure and ground state.", "In r²SCAN+rVV10, a gap as narrow as this crystal's is often half the real one, or less."]}, "run_times": {"this_property": ["r²SCAN+rVV10 single point with electric field gradients (12 atoms, 100 k-points): 15 s on 16 vCPUs (Intel Xeon)."]}}